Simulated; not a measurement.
{"formula": "Ba2Pt5Si4", "space_group": "C2/m", "property": "Bader charges", "method": {"name": "r²SCAN, with Bader's analysis of the density", "program": "our DFT code", "known_error": "In our tests on over 100 crystals, our DFT code's and VASP's mean charges of an element differed by 0.01 e in the median, and by about 0.3 e at most, in perchlorates, where our DFT code's match a calculation with all the electrons."}, "notes": ["Sites are numbered by element in the order of the structure's list, and are given only where an element's atoms differ by 0.05 e or more.", "A Bader charge is not an oxidation state: in a salt it's usually smaller, and in an alloy it also counts how the atoms share the space.", "Our own script averages the atoms' charges, and gives any maximum of the density on a bond between two like atoms of a non-metal or metalloid to those atoms.", "Electrons between the atoms, as in an electride, count as an atom's unless the density has a maximum there.", "The values leave out spin–orbit coupling."], "values": {"mean_charges_e": {"Ba": 1.36, "Pt": -1.36, "Si": 1.02}, "charges_of_unlike_sites_e": {"Pt1": -1.5, "Pt2": -1.32, "Si1": 0.79, "Si2": 1.25}, "mean_basin_volumes_Å3": {"Ba": 26.5, "Pt": 26.0, "Si": 12.3}}, "structure": {"cell": {"a": 10.599, "b": 7.079, "c": 7.521, "beta": 124.65}, "sites": [["Ba", "4i", 0.4216, 0, 0.1515], ["Pt", "2a", 0, 0, 0], ["Pt", "8j", 0.1665, 0.1991, 0.5858], ["Si", "4i", 0.0495, 0, 0.7194], ["Si", "4i", 0.2243, 0, 0.3639]], "relaxed_in": "r²SCAN", "starting_structure": "a calculated one from the Alexandria database"}, "ground_state": {"method": "r²SCAN", "program": "our DFT code", "energy_above_hull_meV_per_atom": 101, "magnetic_order": "none"}, "run_times": {"this_property": ["Our DFT code, r²SCAN single point with Bader charges (11 atoms, 392 k-points): 33 s on 16 vCPUs (Intel Xeon)."]}}